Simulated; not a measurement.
{"formula": "Pt2B", "space_group": "P6_3/mmc", "property": "formation and cohesive energy", "units": {"formation energy": "eV per atom", "cohesive energy": "eV per atom"}, "notes": ["These energies are for 0 K, without zero-point motion, and without spin–orbit coupling unless their method names it.", "The starting structure is a calculated one from the Materials Project, with 6 atoms in the primitive cell.", "Each ground state has the lowest of a few collinear magnetic orders, which needn't be the real crystal's.", "A method without structure_from relaxed the crystal itself. Its time sums all of its runs on this crystal, with any search of magnetic orders. A method with structure_from starts from that ground state, whose runs its time leaves out, and so does one with relaxed_again_from, which then relaxes the crystal by its own method. Runs on elements and free atoms, which many crystals share, are mostly left out too. Machines differ, so like runs' times can differ severalfold. K-points are counted before symmetry."], "calculated": {"learned potentials": [{"method": "MACE-MPA-0 (a learned potential that was trained on PBE), at its own relaxed structure and not DFT's", "program": "UPET 0.3.1; MACE 0.3.16; ASE 3.30", "values": {"formation energy": -0.196}, "vCPU_hours": 0.34, "longest_run": "The learned potentials MACE-MPA-0, PET-MAD, PET-OMat and PET-OMATPES, relaxation in each (14 atoms): 40 s on 4 vCPUs (AMD EPYC)", "time_is_shared_with": ["PET-MAD", "PET-OMATPES", "PET-OMat"]}, {"method": "PET-MAD (a learned potential that was trained on r²SCAN), at its own relaxed structure and not DFT's", "program": "UPET 0.3.1; MACE 0.3.16; ASE 3.30", "values": {"formation energy": -0.202}, "vCPU_hours": 0.34, "longest_run": "The learned potentials MACE-MPA-0, PET-MAD, PET-OMat and PET-OMATPES, relaxation in each (14 atoms): 40 s on 4 vCPUs (AMD EPYC)", "time_is_shared_with": ["PET-OMATPES", "PET-OMat", "MACE-MPA-0"]}, {"method": "PET-OMat (a learned potential that was trained on PBE), at its own relaxed structure and not DFT's", "program": "UPET 0.3.1; MACE 0.3.16; ASE 3.30", "values": {"formation energy": -0.187}, "vCPU_hours": 0.34, "longest_run": "The learned potentials MACE-MPA-0, PET-MAD, PET-OMat and PET-OMATPES, relaxation in each (14 atoms): 40 s on 4 vCPUs (AMD EPYC)", "time_is_shared_with": ["PET-MAD", "PET-OMATPES", "MACE-MPA-0"]}, {"method": "PET-OMATPES (a learned potential that was trained on r²SCAN), at its own relaxed structure and not DFT's", "program": "UPET 0.3.1; MACE 0.3.16; ASE 3.30", "values": {"formation energy": -0.2}, "vCPU_hours": 0.34, "longest_run": "The learned potentials MACE-MPA-0, PET-MAD, PET-OMat and PET-OMATPES, relaxation in each (14 atoms): 40 s on 4 vCPUs (AMD EPYC)", "time_is_shared_with": ["PET-MAD", "PET-OMat", "MACE-MPA-0"]}], "the local density approximation": [{"method": "LDA", "program": "our DFT code", "notes": ["Its PAW files were made for PBE, and in tests two programs' LDA formation energies typically differed by 0.01 eV per atom, and by 0.02 in oxides."], "values": {"formation energy": -0.191}, "magnetic_order": "none", "vCPU_hours": 0.054, "longest_run": "Our DFT code, LDA single point with band energies (6 atoms, 784 k-points, bands at 248 k-points): 12 s on 4 vCPUs (AMD EPYC)"}], "GGAs": [{"method": "AM05", "program": "VASP 6.6.1", "values": {"formation energy": -0.206}, "magnetic_order": "none"}, {"method": "BLYP", "program": "our DFT code", "values": {"formation energy": -0.143}, "magnetic_order": "none", "vCPU_hours": 0.068, "longest_run": "Our DFT code, BLYP relaxation (6 atoms, 676 k-points, 6 steps): 11 s on 4 vCPUs (AMD EPYC)"}, {"method": "PBE", "program": "VASP 6.6.1", "values": {"formation energy": -0.181}, "magnetic_order": "none"}, {"method": "PBE", "program": "our DFT code", "values": {"formation energy": -0.183}, "magnetic_order": "none", "vCPU_hours": 0.063, "longest_run": "Our DFT code, PBE relaxation (6 atoms, 676 k-points, 7 steps): 11 s on 4 vCPUs (AMD EPYC)"}, {"method": "PBEsol", "program": "our DFT code", "values": {"formation energy": -0.202}, "magnetic_order": "none", "vCPU_hours": 0.056, "longest_run": "Our DFT code, PBEsol single point with band energies (6 atoms, 784 k-points, bands at 248 k-points): 12 s on 4 vCPUs (AMD EPYC)"}, {"method": "PBEsol", "program": "VASP 6.6.1", "values": {"formation energy": -0.2}, "magnetic_order": "none"}, {"method": "revPBE", "program": "our DFT code", "values": {"formation energy": -0.188}, "magnetic_order": "none", "vCPU_hours": 0.063, "longest_run": "Our DFT code, revPBE relaxation (6 atoms, 1,445 k-points, 4 steps): 10 s on 4 vCPUs (AMD EPYC)"}, {"method": "RPBE", "program": "our DFT code", "values": {"formation energy": -0.188}, "magnetic_order": "none", "vCPU_hours": 0.06, "longest_run": "Our DFT code, RPBE relaxation (6 atoms, 1,445 k-points, 4 steps): 10 s on 4 vCPUs (AMD EPYC)"}], "GGAs with dispersion forces": [{"method": "BEEF-vdW", "program": "VASP 6.6.1", "values": {"formation energy": -0.156}, "magnetic_order": "none", "notes_on_the_results": {"notes": ["Its formation energy is from fcc Pt (space group Fm-3m, ferromagnetic in BEEF-vdW, unlike the real metal) and α-rhombohedral B (space group R-3m)."]}}, {"method": "optB86b-vdW", "program": "VASP 6.6.1", "values": {"formation energy": -0.171}, "magnetic_order": "none"}, {"method": "optB88-vdW", "program": "VASP 6.6.1", "values": {"formation energy": -0.15}, "magnetic_order": "none"}, {"method": "PBE+D3", "program": "our DFT code", "values": {"formation energy": -0.173}, "magnetic_order": "none", "vCPU_hours": 0.057, "longest_run": "Our DFT code, PBE+D3 relaxation (6 atoms, 676 k-points, 6 steps): 11 s on 4 vCPUs (AMD EPYC)"}, {"method": "rev-vdW-DF2", "program": "VASP 6.6.1", "values": {"formation energy": -0.17}, "magnetic_order": "none"}, {"method": "revPBE+D3", "program": "our DFT code", "values": {"formation energy": -0.174}, "magnetic_order": "none", "vCPU_hours": 0.057, "longest_run": "Our DFT code, revPBE+D3 relaxation (6 atoms, 676 k-points, 6 steps): 11 s on 4 vCPUs (AMD EPYC)"}, {"method": "rVV10", "program": "VASP 6.6.1", "values": {"formation energy": -0.116}, "magnetic_order": "none"}, {"method": "vdW-DF-cx", "program": "VASP 6.6.1", "values": {"formation energy": -0.184}, "magnetic_order": "none"}, {"method": "vdW-DF2", "program": "VASP 6.6.1", "values": {"formation energy": -0.077}, "magnetic_order": "none"}, {"method": "vdW-DF3-opt2", "program": "VASP 6.6.1", "values": {"formation energy": -0.17}, "magnetic_order": "none"}, {"method": "BEEF-vdW, with its ensemble's spread", "program": "VASP 6.6.1", "relaxed_again_from": "r²SCAN", "uncertainty_of_the_calculation": {"formation energy": 0.09}, "values": {"formation energy": -0.156}}], "meta-GGAs": [{"method": "LAK", "program": "VASP 6.6.1", "values": {"formation energy": -0.165}, "magnetic_order": "none", "notes_on_the_results": {"notes": ["Its formation energy is from fcc Pt (space group Fm-3m, ferromagnetic in LAK, unlike the real metal) and α-rhombohedral B (space group R-3m)."]}}, {"method": "MS2", "program": "VASP 6.6.1", "values": {"formation energy": -0.103}, "magnetic_order": "none"}, {"method": "revTPSS", "program": "VASP 6.6.1", "notes": ["In our tests this functional took one or more elements, which it isn't run on, to energies that seem too low by over 0.1 eV per atom. A compound could do the same."], "values": {"formation energy": -0.172}, "magnetic_order": "none"}, {"method": "r²SCAN", "program": "our DFT code", "values": {"formation energy": -0.194, "cohesive energy": 6.04}, "magnetic_order": "none", "vCPU_hours": 0.096, "longest_run": "Our DFT code, r²SCAN relaxation (6 atoms, 1,445 k-points, 4 steps): 16 s on 4 vCPUs (Intel Xeon Platinum 8488C)"}, {"method": "r²SCAN", "program": "VASP 6.6.1", "values": {"formation energy": -0.194, "cohesive energy": 6.02}, "magnetic_order": "none"}, {"method": "r²SCAN", "program": "ABINIT 10.8.3", "values": {"formation energy": -0.195}, "magnetic_order": "none"}, {"method": "r²SCAN+D3", "program": "our DFT code", "values": {"formation energy": -0.189}, "magnetic_order": "none", "vCPU_hours": 0.077, "longest_run": "Our DFT code, r²SCAN+D3 relaxation (6 atoms, 676 k-points, 5 steps): 11 s on 4 vCPUs (AMD EPYC)"}, {"method": "r²SCAN+D4", "program": "our DFT code", "values": {"formation energy": -0.197}, "magnetic_order": "none", "vCPU_hours": 0.077, "longest_run": "Our DFT code, r²SCAN+D4 single point (6 atoms, 576 k-points, spin-polarised, light settings): 10 s on 4 vCPUs (AMD EPYC)"}, {"method": "r²SCAN+rVV10", "program": "our DFT code", "values": {"formation energy": -0.185, "cohesive energy": 6.37}, "magnetic_order": "none", "vCPU_hours": 0.097, "longest_run": "Our DFT code, r²SCAN+rVV10 relaxation (6 atoms, 676 k-points, 6 steps): 13 s on 4 vCPUs (AMD EPYC)"}, {"method": "r²SCAN-L", "program": "VASP 6.6.1", "notes": ["In our tests this functional took one or more elements, which it isn't run on, to energies that seem too low by over 0.1 eV per atom. A compound could do the same."], "values": {"formation energy": -0.151}, "magnetic_order": "none"}, {"method": "SCAN", "program": "VASP 6.6.1", "values": {"formation energy": -0.234}, "magnetic_order": "none", "notes_on_the_results": {"notes": ["Its formation energy is from fcc Pt (space group Fm-3m, ferromagnetic in SCAN, unlike the real metal) and α-rhombohedral B (space group R-3m)."]}}, {"method": "r²SCAN+rVV10, corrected for spin–orbit coupling", "program": "our DFT code", "structure_from": "r²SCAN+rVV10", "spin_orbit_shift_from": {"formation energy": "r²SCAN+rVV10+SOC in our DFT code", "cohesive energy": "r²SCAN+rVV10+SOC in our DFT code"}, "values": {"formation energy": -0.161, "cohesive energy": 5.99}, "vCPU_hours": 0.058, "longest_run": "Our DFT code, r²SCAN+rVV10+SOC single point with density of states (6 atoms, 300 k-points, 2,400-point k-mesh for the density of states): 13 s on 16 vCPUs (AMD EPYC)"}, {"method": "r²SCAN, corrected for spin–orbit coupling", "program": "our DFT code", "structure_from": "r²SCAN", "spin_orbit_shift_from": {"formation energy": "r²SCAN+SOC in our DFT code", "cohesive energy": "r²SCAN+SOC in our DFT code"}, "values": {"formation energy": -0.168, "cohesive energy": 5.66}, "vCPU_hours": 0.026, "longest_run": "Our DFT code, r²SCAN+SOC single point with density of states (6 atoms, 300 k-points, 2,400-point k-mesh for the density of states): 23 s on 4 vCPUs (Intel Xeon 6975P-C)"}], "hybrid functionals": [{"method": "B3LYP", "program": "our DFT code", "values": {"formation energy": -0.199}, "magnetic_order": "none", "vCPU_hours": 3.1, "longest_run": "Our DFT code, B3LYP relaxation (6 atoms, 243 k-points, spin-polarised, 6 steps): 4.1 min on 16 vCPUs (AMD EPYC)", "notes_on_the_results": {"notes": ["Its formation energy is from fcc Pt (space group Fm-3m, ferromagnetic in the lowest state that our search found in B3LYP, unlike the real metal) and α-rhombohedral B (space group R-3m)."]}}, {"method": "HSE06", "program": "our DFT code", "values": {"formation energy": -0.246}, "magnetic_order": "ferromagnetic, too faint to trust", "vCPU_hours": 1.5, "longest_run": "Our DFT code, HSE06 relaxation (6 atoms, 243 k-points, spin-polarised, 5 steps): 2.5 min on 16 vCPUs (AMD EPYC)", "notes_on_the_results": {"notes": ["Its formation energy is from fcc Pt (space group Fm-3m, ferromagnetic in the lowest state that our search found in HSE06, unlike the real metal; the moments lower it by about 40 meV per atom) and α-rhombohedral B (space group R-3m)."]}}, {"method": "HSE06", "program": "VASP 6.6.1", "values": {"formation energy": -0.265}, "magnetic_order": "none", "notes_on_the_results": {"notes": ["Its formation energy is from fcc Pt (space group Fm-3m, ferromagnetic in the lowest state that our search found in HSE06, unlike the real metal; the moments lower it by about 40 meV per atom) and α-rhombohedral B (space group R-3m)."]}}, {"method": "HSE06+D3", "program": "our DFT code", "values": {"formation energy": -0.224}, "magnetic_order": "none", "vCPU_hours": 1.8, "longest_run": "Our DFT code, HSE06+D3 relaxation (6 atoms, 243 k-points, spin-polarised, 6 steps): 2.8 min on 16 vCPUs (AMD EPYC)", "notes_on_the_results": {"notes": ["Its formation energy is from fcc Pt (space group Fm-3m, ferromagnetic in the lowest state that our search found in HSE06+D3, unlike the real metal; the moments lower it by about 40 meV per atom) and α-rhombohedral B (space group R-3m)."]}}, {"method": "HSEsol", "program": "our DFT code", "values": {"formation energy": -0.259}, "magnetic_order": "ferromagnetic, too faint to trust", "vCPU_hours": 2.0, "longest_run": "Our DFT code, HSEsol relaxation (6 atoms, 243 k-points, spin-polarised, 6 steps): 4.8 min on 16 vCPUs (AMD EPYC)", "notes_on_the_results": {"notes": ["Its formation energy is from fcc Pt (space group Fm-3m, ferromagnetic in the lowest state that our search found in HSEsol, unlike the real metal) and α-rhombohedral B (space group R-3m)."]}}, {"method": "PBE0", "program": "our DFT code", "values": {"formation energy": -0.253}, "magnetic_order": "ferromagnetic, too faint to trust", "vCPU_hours": 3.8, "longest_run": "Our DFT code, PBE0 relaxation (6 atoms, 243 k-points, spin-polarised, 5 steps): 5.6 min on 16 vCPUs (Intel Xeon)", "notes_on_the_results": {"notes": ["Its formation energy is from fcc Pt (space group Fm-3m, ferromagnetic in the lowest state that our search found in PBE0, unlike the real metal) and α-rhombohedral B (space group R-3m)."]}}, {"method": "r²SCAN0", "program": "our DFT code", "values": {"formation energy": -0.272}, "magnetic_order": "ferromagnetic, too faint to trust", "vCPU_hours": 3.8, "longest_run": "Our DFT code, r²SCAN0 relaxation (6 atoms, 243 k-points, 6 steps): 5.2 min on 16 vCPUs (Intel Xeon)", "notes_on_the_results": {"notes": ["Its formation energy is from fcc Pt (space group Fm-3m, ferromagnetic in the lowest state that our search found in r²SCAN0, unlike the real metal) and α-rhombohedral B (space group R-3m)."]}}, {"method": "r²SCANh", "program": "our DFT code", "values": {"formation energy": -0.23}, "magnetic_order": "ferromagnetic, too faint to trust", "vCPU_hours": 1.7, "longest_run": "Our DFT code, r²SCANh relaxation (6 atoms, 243 k-points, spin-polarised, 5 steps): 1.8 min on 16 vCPUs (AMD EPYC)", "notes_on_the_results": {"notes": ["Its formation energy is from fcc Pt (space group Fm-3m, ferromagnetic in the lowest state that our search found in r²SCANh, unlike the real metal) and α-rhombohedral B (space group R-3m)."]}}, {"method": "HSE06, corrected for spin–orbit coupling", "program": "our DFT code", "structure_from": "HSE06", "spin_orbit_shift_from": {"formation energy": "r²SCAN+SOC in our DFT code"}, "values": {"formation energy": -0.221}, "vCPU_hours": 0.027, "longest_run": "Our DFT code, r²SCAN+SOC single point with density of states (6 atoms, 300 k-points, 2,400-point k-mesh for the density of states): 6 s on 16 vCPUs (AMD EPYC)", "notes_on_the_results": {"notes": ["Its formation energy is from fcc Pt (space group Fm-3m, ferromagnetic in the lowest state that our search found in HSE06, unlike the real metal; the moments lower it by about 40 meV per atom) and α-rhombohedral B (space group R-3m)."]}}], "the RPA": [{"method": "RPA", "program": "VASP 6.6.1", "structure_from": "r²SCAN", "uncertainty_of_the_calculation": {"formation energy": 0.03, "cohesive energy": 0.18}, "notes": ["The RPA's orbitals, r²SCAN's and not PBEsol's, were chosen here partly because they matched measured energies and volumes slightly better, in tests that may have included this crystal."], "values": {"formation energy": -0.16, "cohesive energy": 5.74}}]}, "without_a_value": [{"methods": ["OFR2 in VASP"], "why": "Our set-up doesn't run it."}, {"methods": ["AFQMC on cohesion, on r²SCAN in our DFT code"], "why": "Our set-up doesn't run it: As it's set up here, AFQMC walks closed shells at one k-point, so it takes only an insulator without moments, and this crystal isn't one."}, {"methods": ["diffusion Monte Carlo on cohesion, on r²SCAN in our DFT code"], "why": "Our set-up doesn't run it: As it's set up here, diffusion Monte Carlo takes only an insulator without moments, and this crystal isn't one."}], "notes_on_the_results": {"notes": ["This is the hexagonal structure that was first published. A later study finds Pt₂B to be monoclinic."]}}